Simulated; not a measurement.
{"formula": "Fr3MoF8", "space_group": "I-42m", "property": "band gap", "method": {"name": "HSE06, without phonons or spin–orbit coupling", "program": "dft", "known_error": "In our one test on a magnet of a 4d or 5d metal HSE06's gap was about 2 eV wider than the measured one, and in 44 magnetic insulators of 3d metals it missed by 0.7 eV on average."}, "notes": ["The least direct gap is taken within one spin.", "Excitations within a partly filled d shell can absorb light far below this gap.", "Spin–orbit coupling, which is left out, may change this gap.", "An atomic sphere holds only a third to three quarters of a 4d or 5d ion's spin.", "Coordinates of k are in the reciprocal axes of the conventional cell.", "The remaining notes are on the crystal's structure and ground state.", "Nearly all the compounds of Fr from which the hull is built are copies of like elements' compounds, so a missing competing phase is likelier than usual.", "The gap in r²SCAN+U may be too narrow, but a U on Mo or W can also open a gap in a crystal that is really a metal.", "r²SCAN+U can choose the wrong magnetic order, or give one to a crystal that really has none.", "A U can give moments to a compound with one d electron that really has none, as it does the metal SrVO₃, and VO₂, whose ions really pair."], "caution": "The crystal's structure or ground state is in some doubt; see the notes after the results.", "structure": {"cell": {"a": 7.264, "c": 9.186}, "sites": [["Fr", "2a", 0, 0, 0], ["Fr", "4d", 0, 0.5, 0.25], ["Mo", "2b", 0, 0, 0.5], ["F", "8i", 0.1137, 0.1137, 0.3244], ["F", "8i", 0.1879, 0.1879, 0.5649]], "relaxed_in": "r²SCAN+U (U = 2.7 eV on Mo)", "starting_structure": "a guess, made by putting other elements into another crystal's structure, with its cell estimated from like compounds, by learned potentials and a fit to DFT's volumes"}, "values": {"band_gap_eV": 3.63, "gap_type": "between opposite spins", "valence_top_at": "zone-boundary point k = (0.5, 0.5, 0.5)", "conduction_bottom_at": "zone-boundary point k = (0, 0, 1)", "least_direct_gap_eV": 3.82, "least_direct_gap_at": "zone-boundary point k = (0, 0, 1)", "band_gap_with_spin_orbit_eV": null, "sizes_of_the_largest_moments_within_atomic_spheres_μB": {"Mo": 0.6}}, "ground_state": {"method": "r²SCAN+U", "program": "dft", "energy_above_hull_meV_per_atom": 0, "band_gap_eV": 3.11, "band_gap_with_spin_orbit_eV": 3.09, "magnetic_order": "ferromagnetic", "kind_of_order_is_decided_in_this_method": false}, "notes_on_the_results": {"notes": ["The valence top is in the majority spin, and the conduction bottom in the other.", "HSE06 with spin–orbit coupling isn't set up here for magnets. The change that the coupling makes in r²SCAN+U would leave a gap of 3.61 eV, but what it does to this partly filled shell there needn't hold in HSE06.", "The remaining notes are on the crystal's structure and ground state.", "The magnetic order is undecided, since the lowest states are too close to rank with confidence.", "The gap depends on the order: in r²SCAN+U and on the same k-points, another state, with opposed spins and no net moment, has a gap that is 0.11 eV wider."]}, "run_times": {"this_property": ["HSE06 single point with band energies (12 atoms, 3×3×3 k-mesh, bands at 5 k-points, spin-polarised): 21 s on 32 vCPUs (Intel Xeon)."]}}